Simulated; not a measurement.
{"formula": "Hf2CoSn2", "space_group": "C2/m", "property": "Bader charges", "method": {"name": "r²SCAN, with Bader's analysis of the density", "program": "our DFT code", "known_error": "In our tests on over 100 crystals, our DFT code's and VASP's mean charges of an element differed by 0.01 e in the median, and by about 0.3 e at most, in perchlorates, where our DFT code's match a calculation with all the electrons."}, "notes": ["Sites are numbered by element in the order of the structure's list, and are given only where an element's atoms differ by 0.05 e or more.", "A Bader charge is not an oxidation state: in a salt it's usually smaller, and in an alloy it also counts how the atoms share the space.", "Our own script averages the atoms' charges, and gives any maximum of the density on a bond between two like atoms of a non-metal or metalloid to those atoms.", "Electrons between the atoms, as in an electride, count as an atom's unless the density has a maximum there.", "The values leave out spin–orbit coupling.", "The remaining notes are on the crystal's structure and ground state.", "r²SCAN puts the magnetic metals Cr, Fe and Co too low in energy beside many of their compounds, so one that has been made can seem unstable, most of all where that element is among its competing phases.", "r²SCAN can give a metal moments that are too large, or that the real one lacks, and can choose the wrong order."], "values": {"mean_charges_e": {"Hf": 1.39, "Co": -1.07, "Sn": -0.86}, "charges_of_unlike_sites_e": {"Sn1": -0.55, "Sn2": -1.16}, "mean_basin_volumes_Å3": {"Hf": 16.1, "Co": 16.7, "Sn": 24.6}}, "structure": {"cell": {"a": 10.303, "b": 4.032, "c": 10.542, "beta": 116.36}, "sites": [["Hf", "4i", 0.0207, 0, 0.1769], ["Hf", "4i", 0.1795, 0, 0.6349], ["Co", "4i", 0.2951, 0, 0.1892], ["Sn", "4i", 0.341, 0, 0.9544], ["Sn", "4i", 0.4462, 0, 0.6085]], "relaxed_in": "r²SCAN", "starting_structure": "a calculated one from the Alexandria database"}, "ground_state": {"method": "r²SCAN", "program": "our DFT code", "energy_above_hull_meV_per_atom": 91, "magnetic_order": "antiferromagnetic"}, "run_times": {"this_property": ["Our DFT code, r²SCAN single point with Bader charges (20 atoms, 288 k-points, spin-polarised): 8.6 min on 16 vCPUs (Intel Xeon)."]}}